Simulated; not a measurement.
{"formula": "KVBr3", "space_group": "P6_3/mmc", "property": "electric field gradients and quadrupole couplings", "method": {"name": "r²SCAN+U+rVV10 (U = 1 eV on V)", "program": "dft", "known_error": "In our tests on 74 crystals, none a known magnet or with a U, 83 quadrupole couplings lay typically 10% from the measured ones, but small ones can be far off, and in four salts with nearly degenerate d orbitals Fe's Mössbauer splittings were mostly 1.6 to 3 times too large."}, "notes": ["The gradients are for atoms at rest. Vzz is the tensor's principal value of largest size. A coupling is the size of eQVzz/h, for the isotope's tabulated quadrupole moment Q (Stone, IAEA, INDC(NDS)-0833, 2021).", "The gradients are those of the magnetic state, whose order, uneven filling of the orbitals or slight distortion can give a site a gradient or an asymmetry that the structure's symmetry forbids. Where it makes a site's atoms differ, the largest is given. An NQR line leaves out the hyperfine field of that order, which would split it.", "The remaining notes are on the crystal's structure and ground state.", "In our tests on five chlorides and bromides, the gap in r²SCAN with a U was up to 1.5 eV too narrow.", "r²SCAN+U+rVV10 can choose the wrong magnetic order, or give one to a crystal that really has none."], "caution": "The crystal's structure or ground state is in some doubt; see the notes after the results.", "values": {"sites": {"K": {"Vzz_1e21_V_per_m2": 0.58, "asymmetry": 0.0, "isotope": "39K", "quadrupole_coupling_size_MHz": 0.848, "highest_NQR_line_MHz": 0.424}, "V": {"Vzz_1e21_V_per_m2": -0.26, "asymmetry": 0.03, "isotope": "51V", "quadrupole_coupling_size_MHz": 0.328, "highest_NQR_line_MHz": 0.07}, "Br": {"Vzz_1e21_V_per_m2": -11.9, "asymmetry": 0.56, "Vzz_axis": "at right angles to c", "isotope": "79Br", "quadrupole_coupling_size_MHz": 88.6, "highest_NQR_line_MHz": 46.5}}}, "structure": {"cell": {"a": 7.314, "c": 6.231}, "sites": [["K", "2c", "1/3", "2/3", 0.25], ["V", "2a", 0, 0, 0], ["Br", "6h", 0.8328, 0.6656, 0.25]], "relaxed_in": "r²SCAN+U+rVV10 (U = 1 eV on V)", "starting_structure": "a guess, made by putting other elements into another crystal's structure, and relaxing or resizing it with learned potentials"}, "ground_state": {"method": "r²SCAN+U+rVV10", "program": "dft", "energy_above_hull_meV_per_atom": 19, "magnetic_order": "antiferromagnetic"}, "notes_on_the_results": {"notes": ["By Löwdin's projections, Br's p orbital along the axis of Vzz holds 1.94 electrons, and the two across it 1.82 each on average. These counts move charge from anions to cations, so they compare only between sites with like neighbours, and to about 0.03 electron. In our tests an imbalance of under 0.2 electron followed the gradient poorly.", "The remaining notes are on the crystal's structure and ground state.", "The crystal lies 19 meV per atom above another structure of this formula, one built by analogy with a form of KMnBr₃, in space group Pnma."]}, "run_times": {"this_property": ["r²SCAN+U+rVV10 single point with electric field gradients (20 atoms, 90 k-points, spin-polarised): 45 s on 16 vCPUs (Intel Xeon).", "r²SCAN+U+rVV10 single point (20 atoms, 90 k-points, spin-polarised): 42 s on 16 vCPUs (Intel Xeon).", "Together these used 23 vCPU-minutes."]}}